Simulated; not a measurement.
{"formula": "NaLiCeBr6", "space_group": "P-31c", "property": "refractive index and optical absorption", "method": {"name": "r²SCAN+rVV10 by independent particles, moved to HSE06's gap, without excitons, local fields, phonons or spin–orbit coupling", "program": "dft", "known_error": "In our tests on 54 crystals with direct gaps over 1.2 eV, it missed the refractive index measured below the gap by 3% on average, while Abbe numbers were about a quarter too high, and absorption near the edge was often only half the measured."}, "notes": ["r²SCAN+rVV10 misplaces the f levels of Ce, so the transitions from or to them are unreliable.", "The onsets share the error of HSE06's gap. In our three tests on gaps that end in an empty f level, HSE06 without spin–orbit coupling lay 0 to 1.1 eV above the measured optical gap.", "The remaining notes are on the crystal's structure and ground state.", "r²SCAN leaves the 4f electron of trivalent Ce at the Fermi level, which can make an insulator a metal. A partly filled 4f shell has several states in r²SCAN, and a calculation can end in one that is up to 0.1 eV per atom above the lowest.", "The gap of a halide in r²SCAN+rVV10 is typically 25 to 35% too narrow, by our tests."], "caution": "Some of these results are doubtful; see the notes after them.", "structure": {"cell": {"a": 6.956, "c": 12.896}, "sites": [["Na", "2b", 0, 0, 0], ["Li", "2c", "1/3", "2/3", 0.25], ["Ce", "2d", "2/3", "1/3", 0.25], ["Br", "12i", 0.0062, 0.3531, 0.1279]], "relaxed_in": "r²SCAN+rVV10", "starting_structure": "a calculated one from the Alexandria database"}, "values": {"refractive_index_at_long_wavelengths": 1.95, "electronic_permittivity": 3.81, "refractive_index_at_589_nm": 2.1, "refractive_index_at_589_nm_by_polarisation": {"across c": 2.11, "along c": 2.07}, "birefringence_at_long_wavelengths": 0.028, "birefringence_at_589_nm": 0.039, "abbe_number": null, "onset_of_direct_absorption_at_1_per_μm_eV": 2.72, "onset_above_band_gap_eV": 0.16, "onset_of_direct_absorption_at_10_per_μm_eV": 2.77, "direct_absorption_at_589_nm_per_μm": 0, "efficiency_of_an_ideal_solar_cell_0.5_μm_thick_by_direct_absorption_percent": 8.9}, "ground_state": {"method": "r²SCAN+rVV10", "program": "dft", "energy_above_hull_meV_per_atom": 4, "magnetic_order": "none"}, "notes_on_the_results": {"notes": ["Every transition is moved up by 1.17 eV, which makes the least direct gap 2.58 eV, as in HSE06. The band gap in HSE06 is 2.55 eV, and without phonons nothing is absorbed between the two.", "The transition across r²SCAN+rVV10's least direct gap, at M, is forbidden or nearly so: its Kane energy 2|p|²/m is under 0.01 eV. No transition at that point up to 3.0 eV higher has a mean Kane energy of 1 eV.", "The polarisations' onsets lie close together: their spread, from where one reaches 1 per μm to where all do, is 0.01 eV.", "Up to 10 eV, the mean ε₂, smoothed by 0.1 eV, has peaks of 2.8 at 3.1 eV, 2.3 at 4.9 eV, 4.2 at 6.7 eV and 5.5 at 9.0 eV.", "The mean index rises by 0.2343 from 656 to 486 nm, for an Abbe number of 4.7, which doesn't count, since the crystal absorbs at or near those wavelengths.", "Sunlight (AM1.5G) offers 5.6 mA/cm² above the band gap of 2.55 eV, of which a film 500 nm thick on a mirror, with no reflection at its front, absorbs 4.3. With only the radiative loss of a perfect absorber with that gap, a film's efficiency would be 8.9%.", "Spin–orbit coupling, which is left out, narrows the least direct gap by 0.23 eV, and may move the onsets by as much.", "The remaining notes are on the crystal's structure and ground state.", "Its Ce comes out tetravalent, with no moment, which is doubtful in a compound without N, O, F or Cl: in our tests Ce was trivalent in all 30 such compounds that had a gap and a measured structure, though most of their formulas ask for that. So the real crystal, if it exists, may have moments on Ce, and then a narrower gap or none, whatever the method's usual error."]}, "run_times": {"this_property": ["HSE06 single point with band energies (18 atoms, 48 k-points, bands at 4 k-points): 2.5 min on 32 vCPUs (Intel Xeon).", "r²SCAN+rVV10 single point with independent-particle optics (18 atoms, 48 k-points, 185 bands, k·p interpolation between the k-points): 2.6 min on 4 vCPUs (Intel Xeon).", "r²SCAN+rVV10 single point with independent-particle optics (18 atoms, 48 k-points, 1 k-point for the optics, 53 empty bands): 95 s on 4 vCPUs (Intel Xeon).", "Together these used 99 vCPU-minutes."]}}